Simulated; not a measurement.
{"formula": "HfNi2Ir", "space_group": "P4/mmm", "property": "electric field gradients and quadrupole couplings", "method": {"name": "r²SCAN", "program": "our DFT code", "known_error": "These runs use our DFT code's usual PAW data, as the ground state did."}, "notes": ["The gradients are for atoms at rest. Vzz is the tensor's principal value of largest size. A coupling is the size of eQVzz/h, for the isotope's tabulated quadrupole moment Q (Stone, IAEA, INDC(NDS)-0833, 2021).", "Spin–orbit coupling is left out, which can move the gradients at and beside Hf and Ir. In our tests it moved some heavy elements' by next to nothing, and Bi's in Bi₂Se₃ by over half.", "The gradients are those of the magnetic state, whose order, uneven filling of the orbitals or slight distortion can give a site a gradient or an asymmetry that the structure's symmetry forbids. Where it makes a site's atoms differ, the largest is given. An NQR line leaves out the hyperfine field of that order, which would split it."], "caution": "Some of these results are doubtful; see the notes after them.", "values": {"sites": {"Hf": {"Vzz_1e21_V_per_m2": 8.72, "asymmetry": 0.0, "isotope": "177Hf", "quadrupole_coupling_size_MHz": 711, "highest_NQR_line_MHz": 152}, "Ni": {"Vzz_1e21_V_per_m2": 1.59, "asymmetry": 0.43, "isotope": "61Ni", "quadrupole_coupling_size_MHz": 6.24, "highest_NQR_line_MHz": 3.21}, "Ir": {"Vzz_1e21_V_per_m2": -12.9, "asymmetry": 0.0, "Vzz_axis": "along c", "isotope": "191Ir", "quadrupole_coupling_size_MHz": 255, "highest_NQR_line_MHz": 128}}}, "structure": {"cell": {"a": 3.786, "c": 3.805}, "sites": [["Hf", "1a", 0, 0, 0], ["Ni", "2e", 0, 0.5, 0.5], ["Ir", "1c", 0.5, 0.5, 0]], "relaxed_in": "r²SCAN", "starting_structure": "a calculated one from the Alexandria database"}, "ground_state": {"method": "r²SCAN", "program": "our DFT code", "energy_above_hull_meV_per_atom": 0, "magnetic_order": "ferromagnetic"}, "notes_on_the_results": {"notes": ["By Löwdin's projections in our DFT code, Ir's d orbitals hold 8.10 electrons, and dxy + dx²−y² − (dxz + dyz)/2 − dz² is +0.01, with z along the axis of Vzz. These counts move charge from anions to cations, so they compare only between sites with like neighbours, and to about 0.03 electron. A positive imbalance makes Vzz more positive, but uneven p orbitals, which aren't counted, often outweigh it.", "The gradient at Ir is less sure than the known error says.", "The gradient at Ni is less sure than the known error says. In our repeats of gradients over 0.3 × 10²¹ V/m² that passed our other checks, our DFT code's and VASP's sizes differed by over a quarter at 17 of 48 sites of Ni, against 4% of the sites of most other elements.", "At Hf and Ni, a coarser mesh of k-points may change the gradient by up to a quarter, or by 0.04 × 10²¹ V/m² where it is small.", "The remaining notes are on the crystal's structure and ground state.", "DFT often gives a metal weak moments that the real one lacks, so this one's may not be real."]}, "run_times": {"this_property": ["Our DFT code, r²SCAN single point with electric field gradients (4 atoms, 17,640 k-points, spin-polarised): 64 s on 16 vCPUs (Intel Xeon).", "Our DFT code, r²SCAN single point with electric field gradients on a coarser k-mesh as a check (4 atoms, 6,750 k-points, spin-polarised): 87 s on 4 vCPUs (Intel Xeon).", "Our DFT code, r²SCAN single point (4 atoms, 3,920 k-points, spin-polarised): 2.2 min on 4 vCPUs (Intel Xeon).", "Together these used 32 vCPU-minutes."]}}